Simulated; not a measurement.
{"formula": "Cd(NH3)2Cl2", "space_group": "C2/m", "property": "spin–orbit splittings at the band edges", "method": {"name": "r²SCAN with spin–orbit coupling", "program": "our DFT code", "known_error": "In our tests on 11 semiconductors with no atom heavier than tellurium, r²SCAN's split-off energies were typically 5% under the measured ones (in Carrier and Wei, arXiv:cond-mat/0403409), while its gaps are usually too narrow, and its spin splittings have had only one test against measurement (Sakano et al., arXiv:1205.3005)."}, "notes": ["The bands, and so the gap, were made self-consistent with spin–orbit coupling, with no atom moved.", "The crystal has an inversion, which with time reversal keeps every level twofold, so no band's spins are split.", "Coordinates of k are in the reciprocal axes of the conventional cell.", "The remaining notes are on the crystal's structure and ground state.", "The gap in r²SCAN+rVV10 is typically 20 to 30% too narrow, by our tests."], "values": {"r²SCAN_gap_without_the_coupling_eV": 4.21, "r²SCAN_gap_with_the_coupling_eV": 4.2, "valence_top_at": "zone-boundary point k = (1, 0, −0.5)", "conduction_bottom_at": "Γ", "valence_spin_splitting_meV": 0, "valence_spin_splitting_coefficient_α_eV_Å": 0, "conduction_spin_splitting_meV": 0, "conduction_spin_splitting_coefficient_α_eV_Å": 0}, "structure": {"cell": {"a": 8.189, "b": 8.062, "c": 3.946, "beta": 90.28}, "sites": [["Cd", "2a", 0, 0, 0], ["N", "4i", 0.2752, 0, 0.0131], ["H", "4i", 0.327, 0, 0.7796], ["H", "8j", 0.1801, 0.3987, 0.8623], ["Cl", "4h", 0, 0.2314, 0.5]], "relaxed_in": "r²SCAN+rVV10", "starting_structure": "a calculated one from the Materials Project"}, "ground_state": {"method": "r²SCAN+rVV10", "program": "our DFT code", "energy_above_hull_meV_per_atom": 0, "magnetic_order": "none"}, "repeats": [{"of": "a study of the band edges with spin–orbit coupling", "report": ["VASP calculated the crystal again in r²SCAN with spin–orbit coupling, self-consistently and with no atom moved. VASP's levels were taken at the k-points of our DFT code's edges. The bands without the coupling are our DFT code's.", "Band gap with the coupling: 4.19 eV, indirect, from the zone-boundary point k = (1, 0, −0.5) to Γ. At the conduction edge's k-point the direct gap is only 12 meV wider. Here k is in the reciprocal axes of the conventional cell.", "Without the coupling, neither edge is a threefold level that lies clear of the other bands, so no split-off energy is given.", "The crystal has an inversion, which with time reversal keeps every level twofold, so no band's spins are split."]}], "notes_on_the_results": {"notes": ["Without the coupling, neither edge is a threefold level that lies clear of the other bands, so no split-off energy is given.", "The remaining notes are on the crystal's structure and ground state.", "The crystal's relaxation began in space group C2 with 11 atoms in the primitive cell, and ended within 0.03 Å of the higher symmetry of space group C2/m."]}, "run_times": {"this_property": ["Our DFT code, r²SCAN single point, 2 runs (11 atoms): 7 s (64 k-points) and 16 s (300 k-points) on 4 vCPUs.", "Our DFT code, r²SCAN single point with band energies, 2 runs (11 atoms, 64 k-points): 11 s (bands at 10 k-points) and 15 s (bands at 114 k-points) on 4 vCPUs (Intel Xeon).", "Our DFT code, r²SCAN+SOC single point with band energies (11 atoms, 64 k-points, with a search for the band edges over many further k-points): 7 s on 16 vCPUs (AMD EPYC).", "Together these used 5.1 vCPU-minutes."]}}